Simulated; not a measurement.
{"formula": "Cs2TlBaBr6", "space_group": "P2_1/c", "property": "relaxed structure and formation energy", "method": {"name": "r²SCAN+rVV10", "program": "our DFT code"}, "notes": ["A learned potential took the relaxation's first steps, and DFT finished it. No distortion of lower symmetry was looked for, except any that an order of spins or orbitals brings, so the crystal may be unstable against one.", "The values with spin–orbit coupling rest on a further run, with no atom moved and the spins started along c. All the others leave it out. In our tests on six compounds, our DFT code and VASP differed by 0.01 eV per atom on average in the coupling's effect on the formation energy.", "The hull is built from a list of measured and predicted phases of these elements, in the same method. Most of those were relaxed by a learned potential and then loosely by DFT, which in a few left the potential's cell as it was.", "Without spin–orbit coupling, which lowers free atoms of Tl, Pb, Bi and Po, the cohesive energy is too high.", "A label such as Br1 counts that element's sites, in the structure's order.", "Our list of phases has no other structure of this formula, so none was compared.", "Its gap is called direct or indirect in the zone of the magnetic cell, which is twice as large as the crystal's primitive cell and folds its bands.", "r²SCAN+rVV10 can choose the wrong magnetic order, or give one to a crystal that really has none."], "caution": "Some of these results are doubtful; see the notes after them.", "values": {"formation_energy_eV_per_atom": -1.735, "energy_above_hull_meV_per_atom": 97, "cohesive_energy_eV_per_atom": 3.24, "band_gap_eV": 0.35, "gap_is_direct": false, "least_direct_gap_eV": 0.36, "density_g_per_cm3": 4.46, "volume_Å3_per_atom": 40.51, "magnetic_order": "antiferromagnetic", "kind_of_order_is_decided_in_this_method": true, "net_moment_μB_per_formula_unit": 0.0, "formation_energy_with_spin_orbit_eV_per_atom": -1.721, "band_gap_with_spin_orbit_eV": 0.34, "dimensions_of_bonding": 3, "is_polar": false, "nearest_neighbours_Å": {"Tl–Br": 2.95, "Ba–Br": 3.15, "Cs–Br": 3.59}, "neighbours": {"Cs": "9 Br at 3.59 to 4.38 Å", "Tl": "6 Br (4 at 2.95 and 2 at 2.98 Å) [TlBr₆ octahedron, angles 86 to 94°]", "Ba": "6 Br (2 at 3.15, 2 at 3.16 and 2 at 3.18 Å) [BaBr₆ octahedron, angles 86 to 94°]", "Br1": "1 Tl at 2.98 Å, 1 Ba at 3.16 Å and 3 Cs (1 at 3.63, 1 at 3.85 and 1 at 3.94 Å)", "Br2": "1 Tl at 2.95 Å, 1 Ba at 3.18 Å and 3 Cs (1 at 3.59, 1 at 3.90 and 1 at 4.01 Å)", "Br3": "1 Tl at 2.95 Å, 1 Ba at 3.15 Å and 3 Cs (1 at 3.62, 1 at 3.64 and 1 at 4.38 Å)"}, "lowest_mixture_of_other_formulas": [{"formula": "CsBa2Br5", "space_group": "P2_1/c", "share_of_atoms": 0.4, "formation_energy_eV_per_atom": -2.438, "structure_is_from": "the Materials Project"}, {"formula": "Cs11Tl6Br29", "space_group": "C2", "share_of_atoms": 0.383, "formation_energy_eV_per_atom": -1.36, "structure_is_by_analogy": true}, {"formula": "CsBr", "space_group": "Pm-3m", "share_of_atoms": 0.117, "formation_energy_eV_per_atom": -2.06, "structure_is_from": "the Materials Project"}, {"formula": "TlBr", "space_group": "Pm-3m", "share_of_atoms": 0.1, "formation_energy_eV_per_atom": -0.954, "structure_is_from": "the Materials Project"}], "energy_above_that_mixture_meV_per_atom": 97}, "structure": {"cell": {"a": 7.842, "b": 8.674, "c": 14.154, "beta": 122.7}, "sites": [["Cs", "4e", 0.214, 0.0852, 0.7485], ["Tl", "2a", 0, 0, 0], ["Ba", "2d", 0.5, 0, 0.5], ["Br", "4e", 0.1252, 0.1982, 0.4558], ["Br", "4e", 0.2728, 0.6802, 0.4585], ["Br", "4e", 0.3235, 0.0116, 0.2407]], "relaxed_in": "r²SCAN+rVV10", "before_relaxation": {"source": "a calculated one from the Alexandria database", "space_group": "P2_1/c", "cell": {"a": 8.384, "b": 8.733, "c": 14.578, "beta": 124.35}, "sites": [["Cs", "4e", 0.2264, 0.0664, 0.7481], ["Tl", "2a", 0, 0, 0], ["Ba", "2d", 0.5, 0, 0.5], ["Br", "4e", 0.1436, 0.2103, 0.4507], ["Br", "4e", 0.2436, 0.6971, 0.4522], ["Br", "4e", 0.3349, 0.0247, 0.2413]]}}, "notes_on_the_results": {"notes": ["Through its 6 Br, Tl shares corners with 6 Ba. Through its 6 Br, Ba shares corners with 6 Tl. That count leaves out Cs.", "The formation energy is relative to bcc Cs, hcp Tl, bcc Ba and solid Br₂.", "Spin–orbit coupling changes the gap by at most a third, and on average narrows the direct gaps by under a third of the least one, so the bands are taken not to be inverted by it. Its band edges weren't searched for again with spin–orbit coupling, so its gap with that may be too wide.", "In r²SCAN+rVV10, a gap as narrow as this crystal's is often half the real one, or less.", "By the formula's charges, its Tl has a partly filled s shell, so in the real crystal those ions may split into two valences, and have no moments. In our tests the lowest forms of BaBiO₃, SrBiO₃ and BiO₂ had two Bi sites and no moments."], "on_the_method": {"known_error": "On compounds with a large volume per atom in our tests, it missed measured formation enthalpies by 0.06 eV per atom and volumes by 1.7% on average. Its competing phases and elements may have used any of our builds. Put on one zero, their energies agreed within 0.13 meV per atom in nine of ten, but about one magnetic run in fifty ended in another state."}}, "run_times": {"relaxation_and_ground_state": ["The learned potential PET-MAD, first guess at the structure, which DFT may not use (20 atoms): 12 s on 4 vCPUs (Intel Xeon).", "Our DFT code, r²SCAN+rVV10 single point, 9 runs: from 9 s (20 atoms, 24 k-points, light settings) to 60 s (40 atoms, 12 k-points, spin-polarised, light settings) on 16 vCPUs (Intel Xeon), summing to 3.8 min.", "Our DFT code, r²SCAN+rVV10 relaxation, 4 runs (spin-polarised): from 48 s (20 atoms, 120 k-points, 2 steps) to 1.9 min (40 atoms, 60 k-points, 3 steps) on 16 vCPUs (Intel Xeon), summing to 4.9 min.", "Our DFT code, r²SCAN+rVV10 single point with band energies, 4 runs (40 atoms, spin-polarised): from 47 s (12 k-points, bands at 14 k-points) to 4.6 min (60 k-points, bands at 61 k-points) on 16 vCPUs (Intel Xeon), summing to 9.6 min.", "Our DFT code, r²SCAN+rVV10+SOC single point with band energies (40 atoms, 12 k-points, bands at 14 k-points): 3.0 min on 16 vCPUs (Intel Xeon).", "Together these used 5.7 vCPU-hours."]}}